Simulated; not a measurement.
{"formula": "Nb3Ru4Ge", "space_group": "R-3m", "property": "electric field gradients and quadrupole couplings", "method": {"name": "r²SCAN", "program": "dft", "known_error": "In our tests on 74 crystals, none a known magnet or with a U, 83 quadrupole couplings lay typically 10% from the measured ones, but small ones can be far off, and in four salts with nearly degenerate d orbitals Fe's Mössbauer splittings were mostly 1.6 to 3 times too large."}, "notes": ["The gradients are for atoms at rest. Vzz is the tensor's principal value of largest size. A coupling is the size of eQVzz/h, for the isotope's tabulated quadrupole moment Q (Stone, IAEA, INDC(NDS)-0833, 2021). A site's number counts its element's sites in the structure's order.", "The gradients are those of the magnetic state, whose order, uneven filling of the orbitals or slight distortion can give a site a gradient or an asymmetry that the structure's symmetry forbids. Where it makes a site's atoms differ, the largest is given. An NQR line leaves out the hyperfine field of that order, which would split it."], "caution": "Some of these results are doubtful; see the notes after them.", "structure": {"cell": {"a": 4.372, "c": 22.02}, "sites": [["Nb", "3a", 0, 0, 0], ["Nb", "6c", 0, 0, 0.2502], ["Ru", "6c", 0, 0, 0.1277], ["Ru", "6c", 0, 0, 0.3824], ["Ge", "3b", 0, 0, 0.5]], "relaxed_in": "r²SCAN", "starting_structure": "a calculated one from the Alexandria database"}, "values": {"sites": {"Nb1": {"Vzz_1e21_V_per_m2": 0.2, "asymmetry": 0.0, "Vzz_axis": "along c (towards a neighbouring Ru)", "isotope": "93Nb", "quadrupole_coupling_size_MHz": 1.57, "highest_NQR_line_MHz": 0.262}, "Nb2": {"Vzz_1e21_V_per_m2": 1.5, "asymmetry": 0.0, "Vzz_axis": "along c (towards a neighbouring Ru)", "isotope": "93Nb", "quadrupole_coupling_size_MHz": 11.6, "highest_NQR_line_MHz": 1.93}, "Ru1": {"Vzz_1e21_V_per_m2": -1.63, "asymmetry": 0.0, "isotope": "101Ru", "quadrupole_coupling_size_MHz": 18.1, "highest_NQR_line_MHz": 5.44}, "Ru2": {"Vzz_1e21_V_per_m2": -2.32, "asymmetry": 0.0, "isotope": "101Ru", "quadrupole_coupling_size_MHz": 25.8, "highest_NQR_line_MHz": 7.73}, "Ge": {"Vzz_1e21_V_per_m2": -1.78, "asymmetry": 0.0, "isotope": "73Ge", "quadrupole_coupling_size_MHz": 8.44, "highest_NQR_line_MHz": 1.41}}}, "ground_state": {"method": "r²SCAN", "program": "dft", "energy_above_hull_meV_per_atom": 59, "magnetic_order": "ferromagnetic"}, "notes_on_the_results": {"notes": ["By Löwdin's projections, Nb1's d orbitals hold 4.11 electrons, and dxy + dx²−y² − (dxz + dyz)/2 − dz² is −0.02, with z along the axis of Vzz; Nb2's d orbitals hold 4.13 electrons, and dxy + dx²−y² − (dxz + dyz)/2 − dz² is 0.00, with z along the axis of Vzz. These counts move charge from anions to cations, so they compare only between sites with like neighbours, and to about 0.03 electron. A positive imbalance makes Vzz more positive, but uneven p orbitals, which aren't counted, often outweigh it.", "At Ru1, Ru2 and Ge, a coarser mesh of k-points may change the gradient by up to a quarter, or by 0.04 × 10²¹ V/m² where it is small.", "The remaining notes are on the crystal's structure and ground state.", "DFT often gives a metal weak moments that the real one lacks, so this one's may not be real.", "The ground state leaves out spin–orbit coupling, which is strong on Ru, and can change or remove the moments, and with them the order and any gap."]}, "run_times": {"this_property": ["r²SCAN single point with electric field gradients, 2 runs (8 atoms, spin-polarised): 55 s (1,728 k-points) and 79 s (4,000 k-points) on 16 vCPUs (AMD EPYC).", "r²SCAN single point (8 atoms, 864 k-points, spin-polarised): 13 s on 16 vCPUs (AMD EPYC).", "Together these used 39 vCPU-minutes."]}}